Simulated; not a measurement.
{"formula": "MnGa2PoO8", "space_group": "Cmmm", "property": "refractive index and optical absorption", "method": {"name": "r²SCAN by independent particles, moved to HSE06's gap, without excitons, local fields, phonons or spin–orbit coupling", "program": "dft", "known_error": "We have no test on magnets, and in our tests on 54 other crystals with direct gaps over 1.2 eV, it missed the refractive index measured below the gap by 3% on average."}, "notes": ["HSE06 can hold up moments and open a false gap in a compound that is really a metal, as many with one d electron or a mixed valence are.", "The onsets share the error of HSE06's gap. In our tests on 44 magnetic insulators of 3d metals, HSE06 missed the measured gap, mostly an edge of absorption, by 0.7 eV on average, and was usually too wide.", "The remaining notes are on the crystal's structure and ground state.", "Nearly all the compounds of Po from which the hull is built are copies of like elements' compounds, so a missing competing phase is likelier than usual.", "Without spin–orbit coupling, the gap in r²SCAN of a compound of Pb, Bi or Po can be far wider than the real one, as it is in PbTe and Bi₂Te₃.", "r²SCAN can choose the wrong magnetic order, or give one to a crystal that really has none."], "caution": "Some of these results are doubtful; see the notes after them.", "values": {"refractive_index_at_long_wavelengths": 2.5, "electronic_permittivity": 6.24, "refractive_index_at_589_nm": 2.76, "refractive_index_at_589_nm_by_polarisation": {"along a": 2.81, "along b": 2.62, "along c": 2.85}, "birefringence_at_long_wavelengths": 0.234, "birefringence_at_589_nm": 0.238, "abbe_number": null, "onset_of_direct_absorption_at_1_per_μm_eV": 1.77, "onset_above_band_gap_eV": 0.43, "onset_of_direct_absorption_at_10_per_μm_eV": 2.67, "direct_absorption_at_589_nm_per_μm": 6.5, "efficiency_of_an_ideal_solar_cell_0.5_μm_thick_by_direct_absorption_percent": 21.3}, "structure": {"cell": {"a": 6.382, "b": 6.608, "c": 6.065}, "sites": [["Mn", "2a", 0, 0, 0], ["Ga", "4l", 0, 0.5, 0.2341], ["Po", "2d", 0, 0, 0.5], ["O", "4g", 0.297, 0, 0], ["O", "4h", 0.3173, 0, 0.5], ["O", "8n", 0, 0.1935, 0.2344]], "relaxed_in": "r²SCAN", "starting_structure": "a guess, made by putting other elements into another crystal's structure, with its cell estimated from like compounds, by learned potentials and a fit to DFT's volumes"}, "ground_state": {"method": "r²SCAN", "program": "dft", "energy_above_hull_meV_per_atom": 119, "magnetic_order": "antiferromagnetic"}, "notes_on_the_results": {"notes": ["Every transition is moved up by 1.01 eV, which makes the least direct gap 1.33 eV, as in HSE06. That is also its band gap.", "The transition across r²SCAN's least direct gap is forbidden or nearly so: its Kane energy 2|p|²/m is under 0.01 eV. The first transition at that point whose mean Kane energy is 1 eV or more lies 1.91 eV higher.", "Direct absorption that is under 1 per μm, but can still matter in a thick piece, begins at the least direct gap of 1.33 eV.", "Some polarisation reaches 1 per μm at 1.74 eV, and at 2.00 eV all of them do, a spread of 0.25 eV. By axis, it is first reached at 1.75 eV along a, 1.75 eV along b and 2.00 eV along c.", "Up to 8 eV, the mean ε₂, smoothed by 0.1 eV, has peaks of 7.1 at 4.3 eV, 6.4 at 4.9 eV and 4.4 at 6.5 eV.", "Light of 589 nm lies above the direct gap, so the index there is the real part of a complex one, which we haven't tested and which can change fast with the wavelength. The mean index doesn't rise from 656 nm to 486, where it is 2.90 and 2.75, so it has no Abbe number.", "Sunlight (AM1.5G) offers 35.1 mA/cm² above the band gap of 1.33 eV, of which a film 500 nm thick on a mirror, with no reflection at its front, absorbs 22.5. With only the radiative loss of a perfect absorber with that gap, a film's efficiency would be 21.3%. That is as uncertain as the absorption near the edge.", "The shift exceeds the gap that it corrects, so the strength of the absorption near the edge is uncertain. Where that absorption is strong, the index is uncertain too, even at long wavelengths. In a magnet one shift for all transitions is crude, and those within an ion's own shell, which colour many such crystals, are missing. If p, d or f levels of Po form a band edge, spin–orbit coupling mixes them, which can brighten a weak or forbidden transition, though not one that parity forbids, and can shrink the spread between polarisations.", "The order of its spins splits polarisations that the given structure makes alike, so the spread of the onsets is unsure, and the birefringence may owe something to that order."]}, "run_times": {"this_property": ["HSE06 single point with band energies (24 atoms, 30 k-points, bands at 5 k-points, spin-polarised): 95 s on 16 vCPUs (Intel Xeon).", "r²SCAN single point with independent-particle optics, 2 runs (24 atoms, 384 k-points, spin-polarised): 90 s (1 k-point for the optics, 38 empty bands) and 38 min (71 empty bands, k·p interpolation between the k-points) on 16 vCPUs (Intel Xeon).", "Together these used 11 vCPU-hours."]}}